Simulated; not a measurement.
{"formula": "Sc2CoNiAl4", "space_group": "Amm2", "property": "plasma frequency and Fermi velocity", "method": {"name": "r²SCAN", "program": "The DFT code and BoltzTraP2 26.3.1", "known_error": "In our tests on 28 metals, its plasma frequencies missed the measured ones by 13% in the median and were mostly too high, most of all in the magnets Fe and FeSn, at 1.7 and 2.6 times the measured."}, "notes": ["BoltzTraP2 interpolated the bands from 726 irreducible k-points. The sums over the Fermi surface are at 300 K, without spin–orbit coupling. The plasma frequency is Drude's, unscreened. All electrons are taken to have one mean free path λ, which isn't calculated. Correlations that make electrons heavier are left out.", "The remaining notes are on the crystal's structure and ground state.", "r²SCAN puts the magnetic metals Cr, Fe and Co too low in energy beside many of their compounds, so one that has been made can seem unstable, most of all where that element is among its competing phases."], "values": {"plasma_frequency_eV": 3.87, "rms_fermi_velocity_1e5_m_per_s": 3.84, "resistivity_times_mean_free_path_1e-16_ohm_m2": 13.8, "lowest_plasma_frequency_eV": 3.19, "highest_plasma_frequency_eV": 4.51, "resistivity_times_mean_free_path_along_best_axis_1e-16_ohm_m2": 10.9, "resistivity_times_mean_free_path_along_worst_axis_1e-16_ohm_m2": 17.4}, "structure": {"cell": {"a": 6.733, "b": 3.969, "c": 9.426}, "sites": [["Sc", "2a", 0, 0, 0], ["Sc", "2b", 0.5, 0, 0.1298], ["Co", "2a", 0, 0, 0.2746], ["Ni", "2b", 0.5, 0, 0.8524], ["Al", "4c", 0.1965, 0, 0.7144], ["Al", "4c", 0.3015, 0, 0.414]], "relaxed_in": "r²SCAN", "starting_structure": "a calculated one from the Open Quantum Materials Database"}, "ground_state": {"method": "r²SCAN", "program": "dft", "energy_above_hull_meV_per_atom": 12, "magnetic_order": "none"}, "notes_on_the_results": {"notes": ["The plasma frequency is 4.51 eV along b, 3.80 along c and 3.19 along a, with a root mean square of 3.87. On their own k-mesh, these sums have 0.61 states per eV and atom at the Fermi level.", "The resistivity times λ is 10.9 × 10⁻¹⁶ Ω m² along b, 14.6 along c and 17.4 along a, with a harmonic mean of 13.8."]}, "run_times": {"this_property": ["r²SCAN single point with band energies (8 atoms, 400 k-points, bands at 120 k-points): 23 s on 4 vCPUs (AMD EPYC).", "r²SCAN single point with band energies, 4 runs (8 atoms, 400 k-points): from 13 s (bands at 283 k-points) to 20 s (bands at 726 k-points) on 16 vCPUs (AMD EPYC), summing to 65 s.", "BoltzTraP2, band interpolation and Boltzmann transport, 3 runs (8 atoms, 5 bands): from 4 s (283 irreducible k-points) to 6 s (726 irreducible k-points) on 4 vCPUs (AMD EPYC), summing to 15 s.", "Together these used 20 vCPU-minutes."]}}